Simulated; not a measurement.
{"formula": "Sr2Ni3GaGe4", "space_group": "P-4m2", "property": "Bader charges", "method": {"name": "r²SCAN, with Bader's analysis of the density", "program": "our DFT code", "known_error": "In our tests on over 100 crystals, our DFT code's and VASP's mean charges of an element differed by 0.01 e in the median, and by about 0.3 e at most, in perchlorates, where our DFT code's match a calculation with all the electrons."}, "notes": ["Sites are numbered by element in the order of the structure's list, and are given only where an element's atoms differ by 0.05 e or more.", "A Bader charge is not an oxidation state: in a salt it's usually smaller, and in an alloy it also counts how the atoms share the space.", "Our own script averages the atoms' charges, and gives any maximum of the density on a bond between two like atoms of a non-metal or metalloid to those atoms.", "Electrons between the atoms, as in an electride, count as an atom's unless the density has a maximum there."], "structure": {"cell": {"a": 4.192, "c": 10.161}, "sites": [["Sr", "2g", 0, 0.5, 0.2557], ["Ni", "1a", 0, 0, 0], ["Ni", "2g", 0, 0.5, 0.6168], ["Ga", "1b", 0.5, 0.5, 0], ["Ge", "1c", 0.5, 0.5, 0.5], ["Ge", "1d", 0, 0, 0.5], ["Ge", "2g", 0, 0.5, 0.8574]], "relaxed_in": "r²SCAN", "starting_structure": "a calculated one from the Alexandria database"}, "values": {"mean_charges_e": {"Sr": 1.35, "Ni": -0.39, "Ga": 0.12, "Ge": -0.41}, "charges_of_unlike_sites_e": {"Ni1": -0.26, "Ni2": -0.45, "Ge1": -0.2, "Ge2": -0.2, "Ge3": -0.63}, "mean_basin_volumes_Å3": {"Sr": 17.2, "Ni": 15.7, "Ga": 16.9, "Ge": 20.0}}, "ground_state": {"method": "r²SCAN", "program": "our DFT code", "energy_above_hull_meV_per_atom": 47, "magnetic_order": "none"}, "run_times": {"this_property": ["Our DFT code, r²SCAN single point with Bader charges (10 atoms, 486 k-points): 55 s on 4 vCPUs (AMD EPYC)."]}}